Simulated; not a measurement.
{"formula": "SrLa5In6", "space_group": "Immm", "property": "optical response and colour of a metal", "method": {"name": "r²SCAN", "program": "dft", "known_error": "In our tests on 21 metals, its reflectance near 633 nm missed the measured one by 4 percentage points in the median, but by 19 to 28 in copper, TiN and AuAl₂, and in an earlier test by 38 in VN."}, "notes": ["The spectrum is that of independent particles, without local fields or spin–orbit coupling. The free electrons' damping isn't calculated, but taken as 0.1 eV. The transitions between bands are smeared by 0.1 eV, and their lifetimes, which would smooth peaks and dips, are left out.", "A reflectance is a flat surface's at normal incidence, and the colour is that of its mirror reflection in daylight. They and ε are means over polarisations. The film is free-standing and has that mean ε, and the sunlight is AM1.5G. The sphere is far smaller than the wavelength, and a value for a range is a mean over photon energy.", "r²SCAN misplaces the f levels of La, so the transitions from or to them are unreliable.", "The lowest plasmon is taken as the first energy at which ε₁ rises through zero with an ε₂ under 2, or under 5 if that zero is sharp. The strongest peak of energy loss can lie far higher. Over 8 eV ε₁ often grazes zero, so the plasmon can be many eV wide, and another zero could have counted. Its energy hasn't been tested against measurement."], "values": {"unscreened_plasma_energy_of_free_electrons_eV": 3.09, "polarisation_of_plasmon_and_onset": "none, as they are those of the mean ε", "lowest_plasmon_eV": 11.54, "interband_onset_eV": null, "reflectance_percent": {"450 nm": 57, "550 nm": 63, "633 nm": 61, "650 nm": 60}, "permittivity_at_633_nm": {"ε1": -4.6, "ε2": 25}, "interband_ε2": {"0.5 eV": 17, "0.75 eV": 31, "1 eV": 39, "1.25 eV": 38, "1.5 eV": 31, "2 eV": 24, "3 eV": 8.6, "5 eV": 4.7}, "plasmonic_quality_−ε1/ε2_at_633_nm": 0.19, "colour_CIELAB": {"L*": 83, "a*": -4, "b*": 5, "C*": 6}, "sunlight_absorbed_by_an_opaque_piece_percent": 40, "daylight_through_a_10_nm_film_percent": 22, "width_of_hyperbolic_range_eV": 0.0, "absorption_of_a_small_sphere_in_water_um2_per_um3": {"400 to 700 nm": 20, "700 to 1350 nm": 4.2}, "mean_interband_ε2_from_800_to_2500_nm": 33}, "structure": {"cell": {"a": 5.615, "b": 7.919, "c": 16.922}, "sites": [["Sr", "2a", 0, 0, 0], ["La", "2d", 0.5, 0, 0.5], ["La", "4i", 0, 0, 0.3289], ["La", "4j", 0.5, 0, 0.1593], ["In", "4h", 0, 0.2392, 0.5], ["In", "8l", 0, 0.2552, 0.1677]], "relaxed_in": "r²SCAN", "starting_structure": "a calculated one from the Alexandria database"}, "ground_state": {"method": "r²SCAN", "program": "dft", "energy_above_hull_meV_per_atom": 27, "magnetic_order": "none"}, "notes_on_the_results": {"notes": ["The free electrons' plasma energy is 3.09 eV (3.0 along a, 3.2 along b and 3.1 along c). The mean ε₁ first rises through zero at 0.53 eV, but with an ε₂ of 24 that is too damped to count as a plasmon. The lowest zero that is sharp, or has little loss, is the plasmon at 11.54 eV.", "Up to 8 eV, the mean ε₂ of the transitions between bands has local peaks of 39 at 1.1 eV, 6.7 at 5.6 eV and 2.2 at 7.7 eV. It is already over 1 at 0.3 eV, the lowest energy that is looked at, so no onset is given. A clear window, in which it stays under 1 just above the plasmon, is looked for only where the plasmon lies under 5 eV.", "Between 0.5 and 5 eV, a small sphere of it in water absorbs with its most prominent peak at 4.96 eV, where its cross-section for each volume is 98 μm² per μm³ and ε is −1.9 + 4.7i. The sphere's plasmon needs ε₁ near −3.5 and a small ε₂.", "From 1.33 eV to 1.39 eV, ε₁ is negative for one polarisation and positive for another. But to count as hyperbolic it has to be larger in size than ε₂ in both, and no such range is 0.05 eV wide. Within that stretch it comes nearest at 1.37 eV, where ε is 1.3 + 37i along a, 0.65 + 37i along b and −0.89 + 34i along c."]}, "run_times": {"this_property": ["r²SCAN single point with independent-particle optics (12 atoms, 160 k-points, 80-point k-mesh for the optics, 239 bands, k·p interpolation between the k-points): 3.8 min on 4 vCPUs (AMD EPYC)."]}}